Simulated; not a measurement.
{"material": "Zr(0001) on Sc₂O₃(110) (bixbyite structure)", "family": "metal films on oxides and halides", "design": {"metal": "Zr(0001)", "substrate": "Sc2O3(110)"}, "interface": "Zr(0001) on Sc₂O₃(110) (bixbyite structure)", "metal_structure": "hcp", "model": "A clean film on a clean face, at 0 K. It is strained to a common cell with at least six of its atoms to a layer, and never to a smaller one or a multiple of that, even where the two lattices match, so it usually meets the face at many different sites. The work of adhesion is the work to part them, or twice the metal's surface energy if that is less. The contact angle follows from it by the Young–Dupré equation.", "method": "r²SCAN+rVV10 with PAW at 450 eV, in the DFT code. The learned potential PET-MAD searched for the face's reconstruction and the film's placing, and DFT relaxed the lowest that it found, with the ceramic's lower half held and the film's outer layers rigid. There is no dipole correction. Each material's crystal and surface energy, and an insulator's band edges, were calculated once beforehand, and aren't among this design's timed runs.", "check_against_measurements": {"summary": "The work of adhesion was compared with published wetting, mostly read at second hand (Harding 1970, Ogino 1973, Li 1992, Gladkikh 2015, and others). Nearly all is of liquid drops, whose works were divided by 0.78, the median ratio of the liquids' measured tensions to the calculated surface energies. On 46 pairs, changes were 0.73 J/m² off, against 0.84 for predicting none, but changes of substrate alone were no better than predicting none, and Fe, Co and Ni on silica came out about 1 J/m² too low. So the least change is supported only for a change of metal. A single contact angle, fitted to all pairs, does better, at 0.60. Pairs that reacted in the laboratory were left out, though some are allowed here, such as Ti on MgO. The angle was not scored, and the height and the barrier are unchecked. Three pairs that were found later, on Y₂O₃ and BaTiO₃, were missed by 0.4 to 0.6 J/m², and leave those figures nearly as they are. Only 16 of the listed crystals were compared, so the rest are unchecked, as are films of Sb, Bi and compounds.", "properties": {"work of adhesion": {"bar": "missed, with an error in a change of 0.73 J/m² where at most 0.45 was allowed, and 73% of signs right where 80% were needed", "least_change_taken_as_resolved": "0.8 J/m²"}}, "failed": {"a work of adhesion's change between two substrates": "an error in a change of 0.68 J/m², against a bar of 0.45 and 0.60 for predicting no change"}}, "work_of_adhesion_J_per_m2": 1.84, "work_to_part_J_per_m2": 1.84, "work_to_part_before_sides_relax_J_per_m2": 3.18, "work_to_part_by_PET_MAD_J_per_m2": 1.6, "given_back_as_sides_relax_J_per_m2": {"film": 0.59, "ceramic": 0.75}, "contact_angle_degrees": 93, "metal_surface_energy_J_per_m2": 1.95, "ceramic_surface_energy_mean_of_both_faces_J_per_m2": 1.65, "first_layer_above_highest_ceramic_atom_angstrom": 1.32, "first_layer_to_nearest_ceramic_atom": {"Zr–Sc": {"least_angstrom": 2.84, "mean_angstrom": 3.1, "film_atoms": 15, "film_atoms_near_the_least": 10, "near_means_within_angstrom": 0.35}, "Zr–O": {"least_angstrom": 2.06, "mean_angstrom": 2.55, "film_atoms": 15, "film_atoms_near_the_least": 9, "near_means_within_angstrom": 0.35}}, "in_the_top_angstrom_of_a_cell_of_the_bare_face": "6 O and 4 Sc", "area_angstrom2": 136.2, "film_principal_strains": [0.0116, -0.0088], "angle_as_laid_between_film_shortest_in_plane_bond_and_face_shortest_repeat_degrees": 19.5, "k_mesh": [3, 2, 1], "electron_barrier_with_HSE06_edges_eV": 1.13, "ceramic_HSE06_gap_on_its_mesh_eV": 5.7, "barrier_range_over_the_middle_atoms_eV": 0.48, "barrier_definition": "The bulk's HSE06 conduction edge, lined up on the electrostatic potential at the slab's middle atoms, less the slab's r²SCAN+rVV10 Fermi level. The range is the span of those atoms' line-ups. That span is between single sites of a thin, relaxed slab, and isn't the mean's error. In 173 test designs the innermost atoms alone moved the mean by at most about 0.25 eV.", "bulk_HSE06_and_r2SCAN_edges_seconds_on_16_CPUs": 738, "structure_relaxed_by_PET_MAD": {"cell_angstrom": [[8.498, 0.0, 0.0], [2.833, 16.025, 0.0], [0.0, 0.0, 33.586]], "elements": ["Sc", "Sc", "O", "O", "O", "O", "O", "O", "Sc", "Sc", "Sc", "Sc", "O", "O", "O", "O", "O", "O", "Sc", "Sc", "O", "O", "Sc", "Sc", "O", "O", "O", "O", "Sc", "Sc", "Sc", "Sc", "O", "O", "O", "O", "Sc", "Sc", "O", "O", "Sc", "Sc", "O", "O", "O", "O", "O", "O", "Sc", "Sc", "Sc", "Sc", "O", "O", "O", "O", "O", "O", "Sc", "Sc", "O", "O", "Sc", "Sc", "O", "O", "O", "O", "Sc", "Sc", "Sc", "Sc", "O", "O", "O", "O", "Sc", "Sc", "O", "O", "Sc", "Sc", "O", "O", "O", "O", "O", "O", "Sc", "Sc", "Sc", "Sc", "O", "O", "O", "O", "O", "O", "Sc", "Sc", "O", "O", "Sc", "Sc", "O", "O", "O", "O", "Sc", "Sc", "Sc", "Sc", "O", "O", "O", "O", "Sc", "Sc", "O", "O", "Sc", "Sc", "O", "O", "O", "O", "O", "O", "Sc", "Sc", "Sc", "Sc", "O", "O", "O", "O", "O", "O", "Sc", "Sc", "O", "O", "Sc", "Sc", "O", "O", "O", "O", "Sc", "Sc", "Sc", "Sc", "O", "O", "O", "O", "Sc", "Sc", "O", "O", "Zr", "Zr", "Zr", "Zr", "Zr", "Zr", "Zr", "Zr", "Zr", "Zr", "Zr", "Zr", "Zr", "Zr", "Zr", "Zr", "Zr", "Zr", "Zr", "Zr", "Zr", "Zr", "Zr", "Zr", "Zr", "Zr", "Zr", "Zr", "Zr", "Zr", "Zr", "Zr", "Zr", "Zr", "Zr", "Zr", "Zr", "Zr", "Zr", "Zr", "Zr", "Zr", "Zr", "Zr", "Zr", "Zr", "Zr", "Zr", "Zr", "Zr", "Zr", "Zr", "Zr", "Zr", "Zr", "Zr", "Zr", "Zr", "Zr", "Zr"], "positions_angstrom": [[1.056, 5.086, 5.617], [6.721, 13.098, 5.617], [5.356, 1.201, 5.5], [2.523, 9.213, 5.5], [4.778, 6.732, 5.508], [10.444, 14.744, 5.508], [8.932, 7.026, 5.58], [6.099, 15.039, 5.58], [4.031, 2.662, 5.794], [9.697, 10.674, 5.794], [6.845, 6.725, 5.796], [4.013, 14.737, 5.796], [0.856, 0.672, 5.874], [6.522, 8.684, 5.874], [7.66, 4.728, 5.83], [4.827, 12.741, 5.83], [2.112, 3.327, 5.669], [7.778, 11.339, 5.669], [7.277, 0.722, 5.96], [4.444, 8.734, 5.96], [4.845, 3.979, 7.0], [10.511, 11.991, 7.0], [1.596, 7.855, 7.01], [7.261, 15.867, 7.01], [2.138, 5.746, 7.156], [7.804, 13.758, 7.156], [7.808, 2.316, 7.304], [4.976, 10.328, 7.304], [4.238, 5.977, 7.326], [9.903, 13.99, 7.326], [1.361, 2.012, 7.245], [7.027, 10.024, 7.245], [3.474, 1.665, 7.42], [9.14, 9.677, 7.42], [6.303, 6.198, 7.683], [3.47, 14.211, 7.683], [6.873, 4.112, 7.621], [4.04, 12.124, 7.621], [3.655, 7.965, 7.674], [9.321, 15.977, 7.674], [4.021, 3.147, 8.888], [9.687, 11.16, 8.888], [0.818, 0.73, 8.933], [6.483, 8.743, 8.933], [9.319, 7.304, 8.915], [6.487, 15.316, 8.915], [1.894, 3.238, 8.996], [7.559, 11.25, 8.996], [1.614, 5.288, 9.134], [7.28, 13.3, 9.134], [7.296, 1.279, 9.107], [4.464, 9.291, 9.107], [8.089, 4.862, 9.195], [5.256, 12.874, 9.195], [3.776, 5.174, 9.267], [9.442, 13.186, 9.267], [6.062, 3.002, 9.269], [3.229, 11.015, 9.269], [7.292, 6.878, 9.362], [4.459, 14.89, 9.362], [6.336, 0.096, 10.507], [3.503, 8.108, 10.507], [1.61, 1.864, 10.559], [7.275, 9.876, 10.559], [3.761, 2.042, 10.587], [9.427, 10.054, 10.587], [6.078, 5.863, 10.77], [3.245, 13.876, 10.77], [7.081, 16.023, 10.808], [9.914, 8.01, 10.808], [7.076, 4.009, 10.836], [4.243, 12.021, 10.836], [8.086, 2.149, 10.91], [5.254, 10.161, 10.91], [1.897, 5.97, 11.083], [7.562, 13.982, 11.083], [4.046, 6.153, 11.085], [9.712, 14.165, 11.085], [7.829, 7.912, 11.157], [4.996, 15.924, 11.157], [6.885, 1.155, 12.29], [4.049, 9.159, 12.295], [8.087, 4.999, 12.453], [5.241, 13.008, 12.468], [1.908, 2.83, 12.425], [7.551, 10.85, 12.429], [6.076, 3.14, 12.501], [3.238, 11.159, 12.514], [6.887, 6.727, 12.546], [4.056, 14.745, 12.545], [4.054, 2.719, 12.555], [9.71, 10.74, 12.519], [3.766, 4.779, 12.692], [9.428, 12.795, 12.712], [4.852, 0.718, 12.753], [2.01, 8.754, 12.738], [4.854, 7.3, 12.759], [10.509, 15.298, 12.773], [1.623, 4.877, 12.819], [7.28, 12.89, 12.797], [4.912, 15.98, 14.022], [7.697, 8.02, 14.016], [7.279, 3.872, 14.048], [4.407, 11.895, 14.069], [7.828, 1.792, 14.045], [4.966, 9.828, 14.097], [2.162, 6.34, 14.275], [7.844, 14.315, 14.301], [1.426, 1.999, 14.238], [7.056, 10.004, 14.262], [4.262, 6.01, 14.281], [9.926, 14.047, 14.298], [6.349, 5.692, 14.429], [3.486, 13.705, 14.422], [3.509, 2.218, 14.598], [9.146, 10.294, 14.543], [4.073, 0.154, 14.541], [9.717, 8.142, 14.51], [0.837, 3.995, 14.708], [6.46, 12.008, 14.7], [6.895, 7.178, 15.818], [4.078, 15.164, 15.805], [3.63, 4.728, 15.942], [9.284, 12.832, 16.194], [6.447, 3.267, 15.876], [3.568, 11.377, 15.998], [4.754, 7.265, 15.921], [10.408, 15.28, 15.96], [7.256, 1.291, 15.993], [4.427, 9.283, 16.02], [1.62, 5.308, 16.099], [7.252, 13.239, 16.022], [5.215, 0.864, 16.232], [2.38, 8.908, 16.119], [0.929, 1.167, 16.096], [6.643, 9.225, 16.197], [8.93, 7.029, 16.272], [6.137, 14.962, 16.303], [4.436, 2.862, 16.359], [10.078, 10.895, 16.171], [9.155, 4.23, 17.582], [6.454, 12.203, 17.685], [4.507, 5.845, 17.449], [10.172, 14.104, 17.605], [6.553, 6.177, 17.69], [3.779, 14.163, 17.65], [3.19, 1.94, 17.845], [9.084, 10.14, 17.781], [7.135, 4.092, 17.681], [4.362, 12.098, 17.831], [6.96, 16.103, 17.789], [9.932, 8.038, 17.749], [2.602, 6.357, 17.974], [8.285, 14.509, 18.692], [7.624, 1.913, 17.968], [4.729, 9.952, 17.936], [1.191, 2.306, 17.703], [6.906, 10.144, 17.993], [5.109, 3.883, 18.14], [2.247, 12.474, 19.024], [6.828, 9.991, 20.938], [12.631, 9.264, 19.808], [9.16, 7.831, 20.832], [6.925, 12.983, 19.704], [12.434, 12.154, 20.717], [9.645, 10.799, 19.737], [7.692, 16.098, 20.652], [12.82, 14.945, 19.704], [9.949, 14.087, 20.498], [8.15, 19.81, 20.202], [13.937, 17.858, 20.181], [10.648, 17.39, 19.977], [9.22, 22.796, 19.796], [14.447, 22.292, 20.12], [11.397, 20.486, 20.422], [8.431, 9.39, 23.161], [5.319, 8.201, 22.816], [10.898, 7.195, 23.044], [8.788, 12.493, 22.676], [5.8, 11.579, 23.089], [11.311, 10.326, 22.772], [9.469, 15.814, 22.977], [6.32, 14.602, 22.707], [11.807, 13.751, 22.995], [10.088, 18.966, 22.832], [7.034, 18.0, 22.941], [12.542, 16.84, 22.768], [10.575, 22.15, 22.878], [7.644, 21.19, 22.909], [13.186, 20.071, 22.712], [6.496, 9.799, 25.517], [11.973, 8.731, 25.517], [8.951, 7.663, 25.517], [7.063, 13.004, 25.517], [12.539, 11.936, 25.517], [9.518, 10.868, 25.517], [7.629, 16.209, 25.517], [13.106, 15.141, 25.517], [10.084, 14.072, 25.517], [8.196, 19.414, 25.517], [13.672, 18.346, 25.517], [10.651, 17.277, 25.517], [8.762, 22.619, 25.517], [14.239, 21.551, 25.517], [11.217, 20.482, 25.517], [8.322, 9.443, 28.086], [5.3, 8.375, 28.086], [10.777, 7.307, 28.086], [8.888, 12.648, 28.086], [5.867, 11.58, 28.086], [11.343, 10.512, 28.086], [9.455, 15.853, 28.086], [6.433, 14.785, 28.086], [11.91, 13.716, 28.086], [10.021, 19.058, 28.086], [7.0, 17.99, 28.086], [12.476, 16.921, 28.086], [10.588, 22.263, 28.086], [7.566, 21.195, 28.086], [13.043, 20.126, 28.086]]}, "structure_relaxed_by_DFT": {"cell_angstrom": [[8.498, 0.0, 0.0], [2.833, 16.025, 0.0], [0.0, 0.0, 33.586]], "elements": ["Sc", "Sc", "O", "O", "O", "O", "O", "O", "Sc", "Sc", "Sc", "Sc", "O", "O", "O", "O", "O", "O", "Sc", "Sc", "O", "O", "Sc", "Sc", "O", "O", "O", "O", "Sc", "Sc", "Sc", "Sc", "O", "O", "O", "O", "Sc", "Sc", "O", "O", "Sc", "Sc", "O", "O", "O", "O", "O", "O", "Sc", "Sc", "Sc", "Sc", "O", "O", "O", "O", "O", "O", "Sc", "Sc", "O", "O", "Sc", "Sc", "O", "O", "O", "O", "Sc", "Sc", "Sc", "Sc", "O", "O", "O", "O", "Sc", "Sc", "O", "O", "Sc", "Sc", "O", "O", "O", "O", "O", "O", "Sc", "Sc", "Sc", "Sc", "O", "O", "O", "O", "O", "O", "Sc", "Sc", "O", "O", "Sc", "Sc", "O", "O", "O", "O", "Sc", "Sc", "Sc", "Sc", "O", "O", "O", "O", "Sc", "Sc", "O", "O", "Sc", "Sc", "O", "O", "O", "O", "O", "O", "Sc", "Sc", "Sc", "Sc", "O", "O", "O", "O", "O", "O", "Sc", "Sc", "O", "O", "Sc", "Sc", "O", "O", "O", "O", "Sc", "Sc", "Sc", "Sc", "O", "O", "O", "O", "Sc", "Sc", "O", "O", "Zr", "Zr", "Zr", "Zr", "Zr", "Zr", "Zr", "Zr", "Zr", "Zr", "Zr", "Zr", "Zr", "Zr", "Zr", "Zr", "Zr", "Zr", "Zr", "Zr", "Zr", "Zr", "Zr", "Zr", "Zr", "Zr", "Zr", "Zr", "Zr", "Zr", "Zr", "Zr", "Zr", "Zr", "Zr", "Zr", "Zr", "Zr", "Zr", "Zr", "Zr", "Zr", "Zr", "Zr", "Zr", "Zr", "Zr", "Zr", "Zr", "Zr", "Zr", "Zr", "Zr", "Zr", "Zr", "Zr", "Zr", "Zr", "Zr", "Zr"], "positions_angstrom": [[1.056, 5.086, 5.617], [6.721, 13.098, 5.617], [5.356, 1.201, 5.5], [2.523, 9.213, 5.5], [4.778, 6.732, 5.508], [10.444, 14.744, 5.508], [8.932, 7.026, 5.58], [6.099, 15.039, 5.58], [4.031, 2.662, 5.794], [9.697, 10.674, 5.794], [6.845, 6.725, 5.796], [4.013, 14.737, 5.796], [0.856, 0.672, 5.874], [6.522, 8.684, 5.874], [7.66, 4.728, 5.83], [4.827, 12.741, 5.83], [2.112, 3.327, 5.669], [7.778, 11.339, 5.669], [7.277, 0.722, 5.96], [4.444, 8.734, 5.96], [4.845, 3.979, 7.0], [10.511, 11.991, 7.0], [1.596, 7.855, 7.01], [7.261, 15.867, 7.01], [2.138, 5.746, 7.156], [7.804, 13.758, 7.156], [7.808, 2.316, 7.304], [4.976, 10.328, 7.304], [4.238, 5.977, 7.326], [9.903, 13.99, 7.326], [1.361, 2.012, 7.245], [7.027, 10.024, 7.245], [3.474, 1.665, 7.42], [9.14, 9.677, 7.42], [6.303, 6.198, 7.683], [3.47, 14.211, 7.683], [6.873, 4.112, 7.621], [4.04, 12.124, 7.621], [3.655, 7.965, 7.674], [9.321, 15.977, 7.674], [4.021, 3.147, 8.888], [9.687, 11.16, 8.888], [0.818, 0.73, 8.933], [6.483, 8.743, 8.933], [9.319, 7.304, 8.915], [6.487, 15.316, 8.915], [1.894, 3.238, 8.996], [7.559, 11.25, 8.996], [1.614, 5.288, 9.134], [7.28, 13.3, 9.134], [7.296, 1.279, 9.107], [4.464, 9.291, 9.107], [8.089, 4.862, 9.195], [5.256, 12.874, 9.195], [3.776, 5.174, 9.267], [9.442, 13.186, 9.267], [6.062, 3.002, 9.269], [3.229, 11.015, 9.269], [7.292, 6.878, 9.362], [4.459, 14.89, 9.362], [6.336, 0.096, 10.507], [3.503, 8.108, 10.507], [1.61, 1.864, 10.559], [7.275, 9.876, 10.559], [3.761, 2.042, 10.587], [9.427, 10.054, 10.587], [6.078, 5.863, 10.77], [3.245, 13.876, 10.77], [7.081, 16.023, 10.808], [9.914, 8.01, 10.808], [7.076, 4.009, 10.836], [4.243, 12.021, 10.836], [8.086, 2.149, 10.91], [5.254, 10.161, 10.91], [1.897, 5.97, 11.083], [7.562, 13.982, 11.083], [4.046, 6.153, 11.085], [9.712, 14.165, 11.085], [7.829, 7.912, 11.157], [4.996, 15.924, 11.157], [6.876, 1.15, 12.312], [4.04, 9.162, 12.315], [8.092, 5.0, 12.412], [5.252, 13.003, 12.44], [1.904, 2.82, 12.396], [7.545, 10.851, 12.403], [6.071, 3.142, 12.474], [3.236, 11.165, 12.495], [6.879, 6.719, 12.568], [4.053, 14.735, 12.573], [4.05, 2.709, 12.579], [9.704, 10.74, 12.536], [3.77, 4.769, 12.657], [9.431, 12.793, 12.678], [4.853, 0.708, 12.731], [2.012, 8.743, 12.71], [4.847, 7.294, 12.737], [10.515, 15.296, 12.744], [1.621, 4.864, 12.833], [7.284, 12.89, 12.836], [4.901, 15.991, 13.988], [7.677, 8.019, 13.975], [7.294, 3.864, 14.046], [4.438, 11.892, 14.084], [7.831, 1.788, 14.022], [4.978, 9.824, 14.06], [2.167, 6.338, 14.235], [7.845, 14.327, 14.28], [1.424, 1.996, 14.242], [7.057, 10.004, 14.273], [4.255, 5.995, 14.283], [9.923, 14.039, 14.306], [6.346, 5.681, 14.394], [3.499, 13.695, 14.403], [3.508, 2.218, 14.568], [9.146, 10.268, 14.506], [4.066, 0.142, 14.56], [9.704, 8.128, 14.505], [0.837, 4.0, 14.644], [6.483, 12.026, 14.701], [6.868, 7.175, 15.819], [4.08, 15.171, 15.818], [3.632, 4.711, 15.894], [9.324, 12.803, 16.042], [6.455, 3.283, 15.846], [3.591, 11.347, 15.96], [4.739, 7.255, 15.87], [10.416, 15.295, 15.896], [7.267, 1.3, 16.016], [4.426, 9.272, 16.023], [1.625, 5.323, 16.11], [7.277, 13.27, 16.1], [5.235, 0.869, 16.181], [2.379, 8.876, 16.061], [0.938, 1.184, 16.086], [6.649, 9.217, 16.163], [8.894, 7.017, 16.209], [6.136, 14.999, 16.263], [4.443, 2.849, 16.366], [10.096, 10.872, 16.142], [9.148, 4.201, 17.459], [6.394, 12.182, 17.632], [4.475, 5.843, 17.426], [10.176, 14.053, 17.521], [6.512, 6.183, 17.66], [3.798, 14.163, 17.608], [3.208, 1.909, 17.801], [9.094, 10.134, 17.705], [7.146, 4.096, 17.663], [4.289, 12.035, 17.862], [7.031, 16.088, 17.793], [9.853, 8.037, 17.718], [2.55, 6.351, 17.875], [8.224, 14.295, 18.36], [7.617, 1.947, 17.944], [4.745, 9.883, 17.915], [1.209, 2.296, 17.72], [6.931, 10.162, 17.977], [5.096, 3.882, 18.092], [2.2, 12.452, 18.862], [6.977, 10.155, 20.822], [12.696, 9.29, 19.824], [9.004, 7.793, 20.786], [6.81, 13.041, 19.63], [12.394, 12.112, 20.722], [9.781, 10.677, 19.709], [7.585, 16.084, 20.739], [12.733, 14.923, 19.657], [9.856, 14.047, 20.344], [8.116, 19.778, 20.142], [13.981, 17.853, 20.173], [10.6, 17.321, 19.958], [9.134, 22.776, 19.778], [14.305, 22.301, 20.017], [11.319, 20.514, 20.452], [8.351, 9.395, 23.123], [5.396, 8.208, 22.768], [10.906, 7.147, 22.931], [8.813, 12.523, 22.632], [5.856, 11.391, 23.032], [11.23, 10.312, 22.771], [9.507, 15.761, 22.894], [6.271, 14.474, 22.728], [11.745, 13.75, 22.94], [10.088, 18.892, 22.796], [7.033, 18.034, 22.921], [12.573, 16.813, 22.72], [10.564, 22.061, 22.892], [7.632, 21.19, 22.814], [13.229, 20.03, 22.618], [6.471, 9.812, 25.465], [11.948, 8.744, 25.465], [8.926, 7.675, 25.465], [7.038, 13.017, 25.465], [12.515, 11.949, 25.465], [9.493, 10.88, 25.465], [7.604, 16.222, 25.465], [13.081, 15.154, 25.465], [10.06, 14.085, 25.465], [8.171, 19.427, 25.465], [13.648, 18.358, 25.465], [10.626, 17.29, 25.465], [8.738, 22.632, 25.465], [14.214, 21.563, 25.465], [11.193, 20.495, 25.465], [8.297, 9.456, 28.034], [5.275, 8.388, 28.034], [10.752, 7.319, 28.034], [8.864, 12.661, 28.034], [5.842, 11.592, 28.034], [11.319, 10.524, 28.034], [9.43, 15.866, 28.034], [6.408, 14.797, 28.034], [11.885, 13.729, 28.034], [9.997, 19.071, 28.034], [6.975, 18.002, 28.034], [12.452, 16.934, 28.034], [10.563, 22.276, 28.034], [7.542, 21.207, 28.034], [13.018, 20.139, 28.034]]}, "notes_on_the_results": {"warnings": ["The ceramic's top, from which the height is taken, is at its highest O, and 0.80 Å above the bare face's. Of the atoms in its outer 1 Å, 5 of 12 O have risen by 0.15 to 0.80 Å, 4 of 8 Sc have risen by 0.11 to 0.22 Å and 1 of 12 O has sunk by 0.11 Å. The rest have kept their heights within 0.1 Å."]}, "run_times": ["search of a film's placings with PET-MAD (220 atoms): 305 s on 16 vCPUs (AMD EPYC).", "r²SCAN+rVV10 relaxation of a slab, 5 runs (60 to 220 atoms): 25 to 5,313 s each on 16 vCPUs (AMD EPYC, Intel Xeon).", "r²SCAN+rVV10 levels of a slab (220 atoms): 189 s on 16 vCPUs (AMD EPYC)."]}